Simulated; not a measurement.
{"formula": "NiPd12Au6", "space_group": "R-3", "property": "electric field gradients and quadrupole couplings", "method": {"name": "r²SCAN", "program": "our DFT code", "known_error": "These runs use our DFT code's usual PAW data, as the ground state did."}, "notes": ["The gradients are for atoms at rest. Vzz is the tensor's principal value of largest size. A coupling is the size of eQVzz/h, for the isotope's tabulated quadrupole moment Q (Stone, IAEA, INDC(NDS)-0833, 2021). A site's number counts its element's sites in the structure's order.", "Spin–orbit coupling is left out, which can move the gradients at and beside Au. In our tests it moved some heavy elements' by next to nothing, and Bi's in Bi₂Se₃ by over half.", "The gradients are those of the magnetic state, whose order, uneven filling of the orbitals or slight distortion can give a site a gradient or an asymmetry that the structure's symmetry forbids. Where it makes a site's atoms differ, the largest is given. An NQR line leaves out the hyperfine field of that order, which would split it.", "The remaining notes are on the crystal's structure and ground state.", "r²SCAN can give a metal moments that are too large, or that the real one lacks, and can choose the wrong order."], "caution": "Some of these results are doubtful; see the notes after them.", "values": {"sites": {"Ni": {"Vzz_1e21_V_per_m2": -1.07, "asymmetry": 0.0, "isotope": "61Ni", "quadrupole_coupling_size_MHz": 4.19, "highest_NQR_line_MHz": 2.1}, "Pd1": {"Vzz_1e21_V_per_m2": 1.3, "asymmetry": 0.55, "isotope": "105Pd", "quadrupole_coupling_size_MHz": 20.7, "highest_NQR_line_MHz": 5.91}, "Pd2": {"Vzz_1e21_V_per_m2": -0.73, "asymmetry": 0.39, "isotope": "105Pd", "quadrupole_coupling_size_MHz": 11.7, "highest_NQR_line_MHz": 3.42}, "Au": {"Vzz_1e21_V_per_m2": -1.13, "asymmetry": 0.32, "Vzz_axis": "at 64° to its shortest bond (to Pd)", "isotope": "197Au", "quadrupole_coupling_size_MHz": 15.0, "highest_NQR_line_MHz": 7.61}}}, "structure": {"cell": {"a": 12.248, "c": 6.839}, "sites": [["Ni", "3a", 0, 0, 0], ["Pd", "18f", 0.0173, 0.1365, 0.6735], ["Pd", "18f", 0.0745, 0.5624, 0.6645], ["Au", "18f", 0.0342, 0.2794, 0.3374]], "relaxed_in": "r²SCAN", "starting_structure": "a calculated one from the Alexandria database"}, "ground_state": {"method": "r²SCAN", "program": "our DFT code", "energy_above_hull_meV_per_atom": 20, "magnetic_order": "ferromagnetic"}, "notes_on_the_results": {"notes": ["The gradient at Pd1 and Pd2 is what is left of large parts that cancel. In our repeats of gradients over 0.3 × 10²¹ V/m² that passed our other checks, our DFT code's and VASP's sizes differed by over a quarter at 3 of 36 sites of Pd.", "The gradient at Au is less sure than the known error says. Those of linear gold(I) were 11 to 38% too small, and those of square-planar gold(III) up to 1.9 mm/s off, most of all where the measured one is near zero.", "The gradient at Ni is less sure than the known error says. In our repeats of gradients over 0.3 × 10²¹ V/m² that passed our other checks, our DFT code's and VASP's sizes differed by over a quarter at 17 of 48 sites of Ni, against 4% of the sites of most other elements.", "At Ni, Pd1 and Pd2, a coarser mesh of k-points may change the gradient by up to a quarter, or by 0.04 × 10²¹ V/m² where it is small."]}, "run_times": {"this_property": ["Our DFT code, r²SCAN single point with electric field gradients (19 atoms, 756 k-points, spin-polarised): 5.8 min on 16 vCPUs (Intel Xeon).", "Our DFT code, r²SCAN single point with electric field gradients on a coarser k-mesh as a check (19 atoms, 320 k-points, spin-polarised): 3.0 min on 16 vCPUs (Intel Xeon).", "Together these used 2.4 vCPU-hours."]}}